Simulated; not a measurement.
{"formula": "CaY5Pd6", "space_group": "Immm", "property": "Bader charges", "method": {"name": "r²SCAN, with Bader's analysis of the density", "program": "our DFT code", "known_error": "In our tests on over 100 crystals, our DFT code's and VASP's mean charges of an element differed by 0.01 e in the median, and by about 0.3 e at most, in perchlorates, where our DFT code's match a calculation with all the electrons."}, "notes": ["A Bader charge is not an oxidation state: in a salt it's usually smaller, and in an alloy it also counts how the atoms share the space.", "Our own script averages the atoms' charges, and gives any maximum of the density on a bond between two like atoms of a non-metal or metalloid to those atoms.", "Electrons between the atoms, as in an electride, count as an atom's unless the density has a maximum there."], "structure": {"cell": {"a": 4.954, "b": 6.998, "c": 14.857}, "sites": [["Ca", "2a", 0, 0, 0], ["Y", "2d", 0.5, 0, 0.5], ["Y", "4i", 0, 0, 0.3316], ["Y", "4j", 0.5, 0, 0.1619], ["Pd", "4h", 0, 0.2321, 0.5], ["Pd", "8l", 0, 0.2596, 0.1728]], "relaxed_in": "r²SCAN", "starting_structure": "a calculated one from the Alexandria database"}, "values": {"mean_charges_e": {"Ca": 1.33, "Y": 1.65, "Pd": -1.6}, "mean_basin_volumes_Å3": {"Ca": 13.7, "Y": 15.5, "Pd": 27.7}}, "ground_state": {"method": "r²SCAN", "program": "our DFT code", "energy_above_hull_meV_per_atom": 20, "magnetic_order": "none"}, "run_times": {"this_property": ["Our DFT code, r²SCAN single point with Bader charges (12 atoms, 360 k-points): 10 s on 16 vCPUs (AMD EPYC)."]}}